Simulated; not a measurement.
{"property": "formation energy and charge levels of a defect in a 2D semiconductor or insulator", "host": "monolayer InSe (GaSe type)", "formula": "InSe", "defect": "As on a site of Se beside a vacancy on a site of Se in the same plane of atoms", "symbol": "As_Se–v_Se", "series": ["Atoms on a site of Se, beside a vacancy on a site of Se in the same plane of atoms, in monolayer InSe, with what is put in changing", "Monolayers with As on the site of an anion beside a vacancy on the site of an anion in the same plane of atoms, with the host changing"], "method": "Plane-wave PAW DFT in our DFT code, on a free-standing monolayer that repeats only in its plane, with no symmetry and no vibrations. r²SCAN+rVV10 made 75 rough relaxations in a cell of 36 sites at one k-point, from different sites, remade bonds, random moves and net spins, and from the lowest neutral shapes among 120 relaxations in a learned potential. The search had no starts from the learned potential PET-MAD. In 3,051 other cases its starts gave a neutral form over 0.1 eV (4% of a typical gap) below the other first starts' in 1.0%, and such a form of another defect in 2.4%. That test covered only neutral states. r²SCAN+rVV10 relaxed the lowest few at each charge in the main cell of 144 sites at Γ, and HSE06, which has no dispersion here, relaxed the lowest few of those, and each charge's shape at the next. r²SCAN+rVV10 also tried HSE06's lowest. rev-vdW-DF2 relaxed only r²SCAN+rVV10's lowest, or failing that HSE06's. Each of these three functionals has its own lattice, which is held. Forces were brought under 0.025 eV/Å. The charges from −2 to +2 were tried. The screened hybrid is a single point on HSE06's structure. It is r²SCAN with a share of exact exchange that follows the sheet's calculated screening, from 14% at short range to 100% at long range. Spin–orbit coupling is only in the values that name it, which are single points with any moment along the normal. Each listed charge's lowest state in the main cell was tested by our DFT code's search for lower electronic states. A charged cell is corrected to a lone defect by our own form of the dielectric-slab correction (after Komsa and others, Phys. Rev. X 4, 031044), with r²SCAN+rVV10's static polarisabilities and the far atoms' potentials.", "lab_check_and_known_error": "This kind missed its lab check for levels, sites and ionisation energies, and passed it for the type of doping. The levels were measured by tunnelling in Mo and W dichalcogenides on substrates, while these sheets are free, and are themselves uncertain by 0.1 to 0.35 eV. With spin–orbit shifts added, HSE06's one-electron levels missed 21 measured depths by 0.30 eV on average (14% of the gap, against a mark of 10%), mostly by being shallower, and ordered 87% of clearly different pairs rightly. Its charge transition levels missed 12 by 0.29 eV (15%), the screened hybrid's by 0.27 (14%), and both ordered only 55% rightly. HSE06 had the measured type of doping in 24 of 26 cases, and the site, shape or spin in 10 of 14, some of them measured on thicker crystals, and two hosts' ionisation energies missed by 3% on average. Before doubtful measurements were set aside those were 25 of 29, 10 of 15 and, for three hosts, 6%. No formation energy was checked against a measurement. In r²SCAN+rVV10, and mostly in Mo and W dichalcogenides, a cell about twice as large moved formation energies and levels by 0.02 eV on average (under 1% of the mean energy or gap), though a shallow carrier's can move by 0.2. In that functional VASP repeated 49 formation energies to 0.02 eV on average (0.7% of their mean size), and 99 levels to under 0.01 eV (0.3% of the gap). In 59 cases from across this kind, a search with three times the starts found an HSE06 state that was over 0.1 eV lower (4% of a typical gap) at 10 of 195 charges, by up to 0.85 eV, though at none in a Mo or W dichalcogenide.", "definitions": "A defect counts as named while its guests stay near their sites and no other atom leaves its own by most of a bond. Other defects of the same atoms, such as swaps, weren't searched in full. Charge transition levels are thermodynamic, between the lowest shapes and spins found at each charge, and include the weakly screened energy of charging a sheet in vacuum. Of the band gaps, only the screened hybrid's and G₀W₀'s have that energy too, so a level just beyond another method's edge (a negative depth) can be inside a free sheet's gap. The screened hybrid's depths can be a few tenths of an eV too large, as its gap is mostly wider than G₀W₀'s and lacks spin–orbit coupling. A substrate or a dielectric would narrow the gap, and make donors and acceptors shallower. A carrier spreads over the cell if its mean weight on the outer half of the atoms is over 60% of that on all. A charge that is only such a carrier isn't counted, and a method that doesn't hold a charge has no value for its levels. A defect that is positive at mid-gap acts as a donor, and one that is negative as an acceptor, while a neutral one may still be a deep trap. There two charges are given where a level lies within 0.1 eV, and a neutral defect's spread carrier counts as given up. The screening length is 2π times the in-plane polarisability. One-electron levels are Kohn–Sham eigenvalues above that method's valence band, aligned by the far atoms with no charge correction. They're among the ten bands on either side of the last filled one, less those that spread over the cell. Without spin or spin–orbit coupling each holds two electrons. HSE06's solid reservoirs have r²SCAN+rVV10's cells, which are scaled to its own minimum unless they hold layers, chains or molecules. In a limit that is rich in one of the host's elements, the monolayer sets the other's, and no further compound is considered. A method in which the monolayer is unstable against its elements has no such limits. Heights count from the bent sheet, and nearest atoms are in Å from the defect's middle, with z along the normal. Moments are Hirshfeld's. A small v is a vacancy.", "notes": ["In r²SCAN+rVV10 the level to the charge +2 lies well inside the valence band, and isn't listed.", "In r²SCAN+rVV10 the level to the charge -2 lies well inside the conduction band, and isn't listed."], "host_values": {"lattice_constants_Å": {"HSE06": [4.039], "r²SCAN+rVV10": [4.007], "rev-vdW-DF2": [4.049]}, "bonds_in_HSE06_Å": {"In–Se": [2.65], "In–In": [2.8]}, "band_gap_eV": {"HSE06": 2.27, "screened hybrid": 3.18, "r²SCAN+rVV10": 2.07, "rev-vdW-DF2": 1.46, "r²SCAN+rVV10 with spin–orbit coupling": 2.05, "G₀W₀ from r²SCAN, on HSE06's structure": 3.02}, "valence_band_from_the_vacuum_eV": {"HSE06": -6.43, "screened hybrid": -6.95, "r²SCAN+rVV10": -6.27, "rev-vdW-DF2": -6.16, "r²SCAN+rVV10 with spin–orbit coupling": -6.24}, "static_screening_length_in_r²SCAN+rVV10_Å": 40.1, "carriers_trapped_by_the_perfect_sheet": {"about": "In the same cells and methods, the sheet with no defect was searched for a pair of holes or of electrons that traps itself, from joined atoms and broken bonds, and in HSE06 for a single carrier, from a few distortions. A positive depth means that they are lower trapped than in the band, and a negative one that the state is metastable. No barrier to trapping was calculated, and none of this was checked against a measurement.", "states": [{"carriers": "a hole", "structure_in_HSE06": "No bond is made or broken. The largest moment is 0.09 μB, on Se.", "transition": "(+1/0)", "above_the_valence_band_eV": {"HSE06": -0.24, "screened hybrid": 0.2}}, {"carriers": "two holes", "structure_in_HSE06": "One In lies 1.09 Å outwards from a site of In, with 3 Se at 2.52 Å. One In lies 1.09 Å outwards from a site of In, with 3 Se at 2.52 Å. Those two sites are 2.80 Å apart, one above the other.", "transition": "(+2/0)", "above_the_valence_band_eV": {"HSE06": -0.41, "screened hybrid": -0.05, "r²SCAN+rVV10": -0.74}}]}, "formation_energy_eV_per_formula_unit": {"HSE06": -1.29, "r²SCAN+rVV10": -1.2, "rev-vdW-DF2": -0.89}}, "formation_energy_when_neutral_eV": {"from solid As (R-3m) and solid Se (P3_121)": {"HSE06": 4.18, "r²SCAN+rVV10": 4.17, "rev-vdW-DF2": 3.59}, "on the two limits": "They are lower bounds, since a guest's own compounds with the host's elements may form first, which can raise them by several eV.", "In-rich, with As from solid As (R-3m)": {"HSE06": 1.6, "r²SCAN+rVV10": 1.77, "rev-vdW-DF2": 1.81}, "Se-rich, with As from solid As (R-3m)": {"HSE06": 4.18, "r²SCAN+rVV10": 4.17, "rev-vdW-DF2": 3.59}}, "energy_to_part_it_into_its_two_neutral_defects_eV": {"HSE06": 0.23, "r²SCAN+rVV10": 0.14, "rev-vdW-DF2": 0.18}, "charge_with_the_Fermi_level_at_mid_gap": {"HSE06": "0 or -1", "screened hybrid": "0 or -1", "r²SCAN+rVV10": "-1", "rev-vdW-DF2": "0 or -1"}, "charges_stable_within_the_gap": {"HSE06": [1, 0, -1], "screened hybrid": [1, 0, -1]}, "charge_transition_levels": [{"transition": "(+1/0)", "from_the_vacuum_eV": {"HSE06": -5.41, "screened hybrid": -5.54, "r²SCAN+rVV10": -5.49, "rev-vdW-DF2": -5.54, "r²SCAN+rVV10 with spin–orbit coupling": -5.49}, "above_the_valence_band_eV": {"HSE06": 1.02, "screened hybrid": 1.4, "r²SCAN+rVV10": 0.78, "rev-vdW-DF2": 0.62, "r²SCAN+rVV10 with spin–orbit coupling": 0.75}, "below_the_conduction_band_eV": {"HSE06": 1.24, "screened hybrid": 1.78, "r²SCAN+rVV10": 1.29, "rev-vdW-DF2": 0.85, "r²SCAN+rVV10 with spin–orbit coupling": 1.3}}, {"transition": "(0/-1)", "from_the_vacuum_eV": {"HSE06": -5.26, "screened hybrid": -5.32, "r²SCAN+rVV10": -5.34, "rev-vdW-DF2": -5.35, "r²SCAN+rVV10 with spin–orbit coupling": -5.33}, "above_the_valence_band_eV": {"HSE06": 1.17, "screened hybrid": 1.63, "r²SCAN+rVV10": 0.93, "rev-vdW-DF2": 0.8, "r²SCAN+rVV10 with spin–orbit coupling": 0.91}, "below_the_conduction_band_eV": {"HSE06": 1.09, "screened hybrid": 1.55, "r²SCAN+rVV10": 1.14, "rev-vdW-DF2": 0.66, "r²SCAN+rVV10 with spin–orbit coupling": 1.14}}], "agreement_of_the_methods": "HSE06, r²SCAN+rVV10 and rev-vdW-DF2 agree on the sign of the formation energy from the elements, and span 0.59 eV, or 14% of the largest. HSE06, screened hybrid, r²SCAN+rVV10 and rev-vdW-DF2 agree on its charge at mid-gap, though a level lies close to there. From the vacuum, the 4 functionals' (+1/0) levels span 0.13 eV, or 6% of HSE06's gap. From the vacuum, the 4 functionals' (0/-1) levels span 0.09 eV, or 4% of HSE06's gap.", "states": [{"charge": 1, "method": "HSE06", "net_spin_μB": 0, "structure": "One In lies 0.78 Å outwards and 0.96 Å sideways from a site of In, with 1 As at 2.65 Å, 1 Se at 2.67 Å and 1 In at 3.00 Å. From it, that site's other neighbours are 1 In at 3.72 Å. One As lies 1.31 Å inwards and 0.74 Å sideways from a site of Se, with 4 In at 2.65, 2.71 (×2) and 2.78 Å. A site of Se is empty, and around it In–In is 4.55 Å, against 4.04 Å in the perfect sheet. The sheet bends by 0.3 Å across the cell.", "Bader_charges_e": ["In +0.56", "As -0.83"], "one_electron_levels_in_the_gap_eV": {"HSE06": ["0.06: filled, 53% on Se, 41% on In, 6% on As", "2.09: empty, 70% on In, 29% on Se", "2.26: empty, 66% on In, 29% on Se, 6% on As"], "r²SCAN+rVV10 with spin–orbit coupling": ["0.04 (×2): filled", "1.68 (×2): empty", "1.93 (×2): empty"]}, "charge_correction_eV": 0.69, "nearest_atoms": ["In -1.09 0.56 2.24", "As 0.84 -0.97 1.25", "In -2.63 3.05 1.57", "In -0.16 -0.48 -1.21", "Se -2.77 -1.40 2.88", "In 3.39 -0.09 0.96", "In 1.27 -3.71 1.09", "In 1.87 3.53 1.09", "Se 5.24 -1.35 2.40", "Se 3.33 -4.75 2.46", "In -4.79 -0.26 1.63", "Se -2.53 5.44 2.72", "Se -0.52 -4.86 2.64", "Se -4.74 2.10 2.84", "In -2.62 -3.71 1.51", "Se 3.46 2.06 2.51", "Se 1.48 5.55 2.66"], "next_states_found": [{"higher_by_eV": {"HSE06": 0.15}, "net_spin_μB": 0, "structure": "One As lies 0.30 Å outwards from a site of Se, with 3 In at 2.55, 2.62 and 2.68 Å. Around a taken site of Se, In–In has closed from 4.04 to 3.47 Å. A site of Se is empty, and around it In–In is 4.80, 4.92 and 4.95 Å, against 4.04 Å in the perfect sheet. The two sites are 4.04 Å apart, in one plane of atoms."}]}, {"charge": 0, "method": "HSE06", "net_spin_μB": 1, "structure": "One As lies 0.27 Å outwards and 0.08 Å sideways from a site of Se, with 3 In at 2.57, 2.61 and 2.66 Å. A site of Se is empty, and around it In–In is 3.67, 4.17 and 4.25 Å, against 4.04 Å in the perfect sheet. The two sites are 4.04 Å apart, in one plane of atoms.", "largest_moments_μB": ["In 0.24", "In 0.21", "In 0.08", "In 0.07", "In 0.06"], "Bader_charges_e": ["As -0.62"], "one_electron_levels_in_the_gap_eV": {"HSE06": ["0.22: up, filled, 42% on Se, 39% on In, 20% on As", "0.56: up, filled, 63% on In, 34% on Se", "0.06: down, filled, 62% on Se, 35% on In", "0.25: down, filled, 41% on Se, 37% on In, 22% on As", "1.29: down, empty, 69% on In, 30% on Se"], "r²SCAN+rVV10 with spin–orbit coupling": ["0.05 (×2): filled", "0.18: filled", "0.23: filled", "0.37: filled", "0.82: empty", "2.02: empty"]}, "nearest_atoms": ["As 0.99 -1.72 2.90", "In 1.00 -3.98 1.52", "In -0.84 -0.90 1.29", "In 2.92 -0.68 1.48", "In -2.79 2.87 1.23", "In 0.88 2.89 1.25", "Se -4.83 1.73 2.52", "Se 2.90 1.78 2.56", "Se -2.95 5.15 2.58", "Se 0.99 5.17 2.58", "Se -2.99 -1.77 2.58", "Se 3.04 -5.27 2.67", "Se 5.07 -1.75 2.66", "Se -1.01 -5.31 2.66"], "next_states_found": [{"higher_by_eV": {"HSE06": 0.12}, "net_spin_μB": 1, "structure": "One As lies 0.27 Å inwards and 0.26 Å sideways from a site of Se, with 3 In at 2.60 and 2.65 (×2) Å. A site of Se is empty, and around it In–In is 3.20, 3.46 and 3.60 Å, against 4.04 Å in the perfect sheet. The two sites are 4.03 Å apart, in one plane of atoms. Of the host's atoms, these have drawn together: In–In from 4.04 to 3.20 Å."}, {"higher_by_eV": {"HSE06": 0.24}, "net_spin_μB": 1, "structure": "One In lies 0.73 Å outwards and 0.95 Å sideways from a site of In, with 1 As at 2.64 Å, 1 Se at 2.71 Å and 1 In at 2.94 Å. From it, that site's other neighbours are 1 In at 3.71 Å. One As lies 1.36 Å inwards and 0.76 Å sideways from a site of Se, with 4 In at 2.64, 2.71 (×2) and 2.77 Å. A site of Se is empty, and around it In–In is 3.85 Å, against 4.04 Å in the perfect sheet. The sheet bends by 0.3 Å across the cell."}]}, {"charge": -1, "method": "HSE06", "net_spin_μB": 0, "structure": "One As lies 0.25 Å outwards and 0.12 Å sideways from a site of Se, with 3 In at 2.58, 2.61 and 2.64 Å. A site of Se is empty, and around it In–In is 3.10, 3.80 and 3.86 Å, against 4.04 Å in the perfect sheet. The two sites are 4.03 Å apart, in one plane of atoms. Of the host's atoms, these have drawn together: In–In from 4.04 to 3.10 Å.", "Bader_charges_e": ["As -0.64"], "one_electron_levels_in_the_gap_eV": {"HSE06": ["0.11: filled, 61% on Se, 35% on In", "0.31: filled, 40% on In, 40% on Se, 21% on As", "0.59: filled, 58% on In, 39% on Se"], "r²SCAN+rVV10 with spin–orbit coupling": ["0.05 (×2): filled", "0.12 (×2): filled", "0.31 (×2): filled", "0.50 (×2): filled"]}, "charge_correction_eV": 0.67, "nearest_atoms": ["As 0.97 -1.70 2.89", "In -2.49 2.72 1.36", "In 0.61 2.74 1.37", "In 1.00 -3.96 1.52", "In 2.91 -0.67 1.48", "In -0.84 -0.77 1.30", "Se -4.76 1.72 2.54", "Se 2.83 1.77 2.57", "Se -2.92 5.11 2.57", "Se 0.98 5.13 2.58", "Se -2.97 -1.76 2.58", "Se 3.05 -5.28 2.66", "Se 5.07 -1.76 2.67", "Se -1.00 -5.32 2.67"]}], "lowest_neutral_shapes_of_the_search": [{"method": "r²SCAN+rVV10, roughly, in the small cell", "above_the_lowest_eV": 0.0, "net_spin_μB": 1, "structure": "One As lies 0.25 Å outwards and 0.07 Å sideways from a site of Se, with 3 In at 2.57, 2.61 and 2.65 Å. A site of Se is empty, and around it In–In is 3.63, 4.00 and 4.21 Å, against 4.01 Å in the perfect sheet. The two sites are 4.01 Å apart, in one plane of atoms."}, {"method": "r²SCAN+rVV10, roughly, in the small cell", "above_the_lowest_eV": 0.12, "net_spin_μB": 1, "structure": "One As lies 0.19 Å inwards and 0.27 Å sideways from a site of Se, with 3 In at 2.59 and 2.66 (×2) Å. A site of Se is empty, and around it In–In is 3.08, 3.90 and 3.98 Å, against 4.01 Å in the perfect sheet. The two sites are 4.01 Å apart, in one plane of atoms. Of the host's atoms, these have drawn together: In–In from 4.01 to 3.08 Å."}, {"method": "r²SCAN+rVV10, roughly, in the small cell", "above_the_lowest_eV": 0.12, "net_spin_μB": 1, "structure": "One As lies 0.19 Å inwards and 0.23 Å sideways from a site of Se, with 3 In at 2.59 and 2.66 (×2) Å. A site of Se is empty, and around it In–In is 3.14, 3.63 and 3.72 Å, against 4.01 Å in the perfect sheet. The two sites are 4.01 Å apart, in one plane of atoms. Of the host's atoms, these have drawn together: In–In from 4.01 to 3.14 Å."}, {"method": "r²SCAN+rVV10, roughly, in the small cell", "above_the_lowest_eV": 0.15, "net_spin_μB": 1, "structure": "One In lies 0.62 Å outwards and 1.17 Å sideways from a site of In, with 1 As at 2.69 Å, 1 Se at 2.73 Å and 2 In at 2.97 and 3.38 Å. From it, that site's other neighbours are 1 In at 3.53 Å. One As lies 1.19 Å inwards and 0.71 Å sideways from a site of Se, with 4 In at 2.69 (×2), 2.74 and 2.81 Å. A site of Se is empty, and around it In–In is 3.97 Å, against 4.01 Å in the perfect sheet."}], "run_times": ["r²SCAN+rVV10 single point in our DFT code (36 atoms): 12 s on 4 vCPUs (AMD EPYC).", "r²SCAN+rVV10 rough relaxations of the search, up to eight in turn, in our DFT code, 16 runs (35 atoms): 64 to 1,390 s each on 4 vCPUs (AMD EPYC 9755).", "relaxations with a learned potential, and not DFT (35 atoms): 4 s on one shared H100.", "r²SCAN+rVV10 single point in our DFT code, 5 runs (143 to 144 atoms): 79 to 333 s each on 16 vCPUs (AMD EPYC, AMD EPYC 9755, Intel Xeon Platinum 8488C).", "r²SCAN+rVV10 relaxation in our DFT code, 10 runs (143 atoms): 292 to 851 s each on 16 vCPUs (AMD EPYC 9755).", "HSE06 single point in our DFT code (144 atoms): 15 s on one H200.", "HSE06 relaxation in our DFT code, 9 runs (143 atoms): 16 to 37 s each on one H100.", "HSE06 search for a lower electronic state in our DFT code, 3 runs (143 atoms): 49 to 64 s each on one H100.", "r²SCAN+rVV10 search for a lower electronic state in our DFT code, 4 runs (143 atoms): 568 to 1,060 s each on 16 vCPUs (AMD EPYC 9755).", "screened hybrid single point in our DFT code (144 atoms): 53 s on one H200.", "screened hybrid single point with a search for a lower electronic state in our DFT code, 3 runs (143 atoms): 77 to 187 s each on one H100.", "rev-vdW-DF2 single point in our DFT code (144 atoms): 48 s on 16 vCPUs (AMD EPYC).", "rev-vdW-DF2 relaxation with a search for a lower electronic state in our DFT code, 3 runs (143 atoms): 279 to 696 s each on 16 vCPUs (AMD EPYC 9755).", "r²SCAN+rVV10 spin–orbit single point in our DFT code (144 atoms): 18 s on one H200.", "r²SCAN+rVV10 spin–orbit single point with a search for a lower electronic state in our DFT code, 3 runs (143 atoms): 19 to 53 s each on one H100."]}